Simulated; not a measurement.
{"formula": "Sr2FeScO5", "space_group": "Cmc2_1", "property": "relaxed structure and formation energy", "method": {"name": "r²SCAN+U (U = 2.5 eV on Fe)", "program": "dft", "known_error": "On oxides and halides with a U in our tests, it missed measured formation enthalpies by 0.03 eV per atom and volumes by 1% on average. Its competing phases and elements may have used one too. Put on one zero, their energies agreed within 0.13 meV per atom in nine of ten, but about one magnetic run in fifty ended in another state."}, "notes": ["A learned potential took the relaxation's first steps, and DFT finished it. No distortion of lower symmetry was looked for, except any that an order of spins or orbitals brings, so the crystal may be unstable against one.", "The hull is built from a list of measured and predicted phases of these elements, in the same method. Most of those were relaxed by a learned potential and then loosely by DFT, which in a few left the potential's cell as it was.", "The energies of the metals with a U, and of O₂, F₂ and Cl₂, each have a shift that is fitted to measured formation enthalpies.", "A label such as Sr1 counts that element's sites, in the structure's order.", "Our list of phases has no other structure of this formula, so none was compared.", "Its gap is called direct or indirect in the zone of the magnetic cell, which is twice as large as the crystal's primitive cell and folds its bands.", "In our tests on oxides, the gap in r²SCAN with a U missed measured ones by 0.5 eV on average, and was about as often too wide as too narrow.", "r²SCAN+U can choose the wrong magnetic order, or give one to a crystal that really has none."], "caution": "Some of these results are doubtful; see the notes after them.", "structure": {"cell": {"a": 3.279, "b": 13.932, "c": 10.551}, "sites": [["Sr", "4a", 0, 0.1182, 0], ["Sr", "4a", 0, 0.135, 0.4235], ["Fe", "4a", 0, 0.4924, 0.2361], ["Sc", "4a", 0, 0.2176, 0.7027], ["O", "4a", 0, 0.0567, 0.6726], ["O", "4a", 0, 0.2853, 0.0714], ["O", "4a", 0, 0.2986, 0.3311], ["O", "4a", 0, 0.3712, 0.7008], ["O", "4a", 0, 0.4991, 0.9124]], "relaxed_in": "r²SCAN+U (U = 2.5 eV on Fe)", "before_relaxation": {"source": "a calculated one from the Alexandria database", "space_group": "Cmc2_1", "cell": {"a": 3.372, "b": 13.463, "c": 11.016}, "sites": [["Sr", "4a", 0, 0.0988, 0], ["Sr", "4a", 0, 0.1465, 0.3756], ["Fe", "4a", 0, 0.4701, 0.2274], ["Sc", "4a", 0, 0.2159, 0.6573], ["O", "4a", 0, 0.0528, 0.6426], ["O", "4a", 0, 0.2785, 0.0292], ["O", "4a", 0, 0.317, 0.2768], ["O", "4a", 0, 0.3701, 0.6812], ["O", "4a", 0, 0.4931, 0.8918]]}}, "values": {"formation_energy_eV_per_atom": -2.96, "energy_above_hull_meV_per_atom": 49, "band_gap_eV": 3.11, "gap_is_direct": true, "least_direct_gap_eV": 3.11, "density_g_per_cm3": 4.91, "volume_Å3_per_atom": 13.39, "magnetic_order": "antiferromagnetic", "kind_of_order_is_decided_in_this_method": true, "net_moment_μB_per_formula_unit": 0.0, "dimensions_of_bonding": 3, "is_polar": true, "nearest_neighbours_Å": {"Fe–O": 1.86, "Sc–O": 2.14, "Sr–O": 2.45}, "neighbours": {"Sr1": "8 O (7 at 2.45 to 2.68 and 1 at 3.04 Å) [1 more O at 3.56 Å]", "Sr2": "8 O (5 at 2.48 to 2.52 and 3 at 2.85 to 2.87 Å)", "Fe": "5 O (4 at 1.86 to 1.94 and 1 at 2.88 Å) [FeO₄ tetrahedron, angles 97 to 119°; 2 more O at 3.37 to 3.42 Å]", "Sc": "6 O (3 at 2.14, 2 at 2.15 and 1 at 2.26 Å) [ScO₆ octahedron, angles 80 to 100°]", "O1": "2 Fe at 1.90 Å (119° apart), 1 Sc at 2.26 Å and 2 Sr at 2.85 and 3.04 Å", "O2": "2 Sc at 2.15 Å (100° apart) and 3 Sr (1 at 2.45 and 2 at 2.52 Å)", "O3": "2 Sc at 2.14 Å (100° apart), 3 Sr (1 at 2.48 and 2 at 2.68 Å) and 1 Fe at 2.88 Å", "O4": "1 Fe at 1.94 Å, 1 Sc at 2.14 Å (Fe–O–Sc 168°) and 4 Sr (2 at 2.68 and 2 at 2.87 Å)", "O5": "1 Fe at 1.86 Å and 4 Sr (2 at 2.49 and 2 at 2.51 Å)"}, "shortest_distances_of_other_pairs_Å": {"Sr–Sc": 3.16, "Sr–Fe": 3.25, "Sr–Sr": 3.28, "Fe–Fe": 3.28, "Sc–Sc": 3.28, "Fe–Sc": 3.37}, "lowest_mixture_of_other_formulas": [{"formula": "Sr3Fe2O6", "space_group": "I4/mmm", "share_of_atoms": 0.611, "formation_energy_eV_per_atom": -2.55, "structure_is_from": "the Materials Project"}, {"formula": "SrSc2O4", "space_group": "Pnma", "share_of_atoms": 0.389, "formation_energy_eV_per_atom": -3.732, "structure_is_from": "the Materials Project"}], "energy_above_that_mixture_meV_per_atom": 49}, "notes_on_the_results": {"notes": ["The crystal's relaxation moved far from the starting structure.", "Through its 8 O, Sr1 shares faces with 3 Sr, edges with 3 Sr, 4 Fe and 3 Sc, and corners with 4 Sr and 3 Sc. Through its 8 O, Sr2 shares faces with 3 Sr and 1 Sc, edges with 3 Sr, 2 Fe and 2 Sc, and corners with 4 Sr, 3 Fe and 2 Sc. Through its 5 O, Fe shares edges with 6 Sr and 2 Sc, and corners with 3 Sr, 2 Fe (Fe–O–Fe 119°) and 1 Sc. Through its 6 O, Sc shares a face with 1 Sr, edges with 5 Sr, 2 Fe and 2 Sc, and corners with 5 Sr and 1 Fe.", "The formation energy is relative to fcc Sr (ferromagnetic in r²SCAN, unlike the real metal; the moments lower that metal by about 8 meV per Sr atom), Fe's fitted energy, hcp Sc (ferromagnetic in r²SCAN, unlike the real metal; the moments lower that metal by about 40 meV per Sc atom) and O₂'s fitted energy.", "Occupations of the d shells' natural orbitals, out of 1 for each spin, with U = 2.5 eV on Fe: Fe, majority 1.00 × 2, 0.99 × 3 and minority 0.24, 0.21 × 2, 0.13, 0.12."]}, "run_times": {"relaxation_and_ground_state": ["The learned potential PET-OMat, first guess at the structure, which DFT may not use (18 atoms): 12 s on 4 vCPUs (AMD EPYC).", "r²SCAN+U single point, 6 runs (18 atoms): from 19 s (81 k-points, light settings) to 42 s (81 k-points, spin-polarised) on 4 vCPUs (AMD EPYC), summing to 3.5 min.", "r²SCAN+U single point, 12 runs (spin-polarised): from 12 s (18 atoms, 81 k-points, light settings) to 1.9 min (72 atoms, 36 k-points, light settings) on 16 vCPUs, summing to 7.5 min.", "r²SCAN+U relaxation, 2 runs (spin-polarised): 34 s (36 atoms, 24 k-points, 5 steps) and 39 s (18 atoms, 81 k-points, 10 steps) on 16 vCPUs (AMD EPYC).", "r²SCAN+U single point with band energies, 2 runs (36 atoms, 90 k-points, spin-polarised): 96 s (bands at 5 k-points) and 2.8 min (bands at 78 k-points) on 16 vCPUs.", "Together these used 3.7 vCPU-hours."]}}